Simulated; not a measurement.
{"formula": "Ba2ZrSe4", "space_group": "I4/mmm", "property": "effective masses", "method": {"name": "r²SCAN+rVV10 without spin–orbit coupling or phonons, as the bare bands' conductivity masses, averaged over each edge's carriers at 300 K", "program": "The DFT code and BoltzTraP2 26.3.1", "known_error": "In our tests against HSE06 with spin–orbit coupling, r²SCAN's mean masses were 8% off for the electrons of 12 semiconductors and 13% off for the holes of nine, which were mostly too light."}, "notes": ["A carrier's mass is the harmonic mean over directions.", "The distance to the next band is the least at one k-point, among the states within 0.1 eV of the edge.", "Values are capped at 50 mₑ. A heavier mass is only rough, and the interpolation's noise can make it far too light.", "Coordinates of k are in the reciprocal axes of the conventional cell."], "caution": "The crystal's structure or ground state is in some doubt; see the notes after the results.", "values": {"electron_mass_mₑ": 0.25, "electron_masses_by_direction_mₑ": {"in the ab plane": 0.17, "along c": "over 50"}, "electron_density_of_states_mass_mₑ": 0.84, "effective_density_of_conduction_states_at_300_K_per_cm3": 1.9e+19, "conduction_bottom_at": "Γ", "distance_to_the_next_conduction_band_eV": 0.87, "hole_mass_mₑ": 0.82, "hole_masses_by_direction_mₑ": {"in the ab plane": 1.4, "along c": 0.45}, "hole_density_of_states_mass_mₑ": 1.9, "effective_density_of_valence_states_at_300_K_per_cm3": 6.4e+19, "valence_top_at": "zone-boundary point k = (0.5, 0.5, 0)", "distance_to_the_next_valence_band_eV": 0.08}, "structure": {"cell": {"a": 5.169, "c": 16.373}, "sites": [["Ba", "4e", 0, 0, 0.359], ["Zr", "2a", 0, 0, 0], ["Se", "4c", 0, 0.5, 0], ["Se", "4e", 0, 0, 0.1652]], "relaxed_in": "r²SCAN+rVV10", "starting_structure": "a calculated one, made by putting other elements into a structure from the Materials Project or the Crystallography Open Database and relaxing it with the learned potential PET-OMat"}, "ground_state": {"method": "r²SCAN+rVV10", "program": "dft", "energy_above_hull_meV_per_atom": 47, "magnetic_order": "none"}, "notes_on_the_results": {"notes": ["Electrons, whose edge lies at Γ: 0.17 mₑ in the ab plane and 800 along c, with a harmonic mean of 0.25. Their density-of-states mass, with all bands and valleys, is 0.84 mₑ. At the edge's own wavevector, the next band lies 0.96 eV higher. Among the states within 0.1 eV of the edge, that vertical distance falls to about 0.87 eV.", "The remaining notes are on the crystal's structure and ground state.", "At its size, the gap in r²SCAN+rVV10 is typically 20 to 40% too narrow, by our tests, and can be under half the real one."]}, "run_times": {"this_property": ["r²SCAN+rVV10 single point with band energies (7 atoms, 100 k-points, bands at 30 k-points): 18 s on 4 vCPUs (AMD EPYC).", "r²SCAN+rVV10 single point with band energies, 5 runs (7 atoms, 100 k-points): from 8 s (bands at 244 k-points) to 13 s (bands at 249 k-points) on 16 vCPUs (AMD EPYC), summing to 56 s.", "BoltzTraP2, band interpolation and Boltzmann transport (7 atoms, 4 bands, 671 irreducible k-points): 13 s on 4 vCPUs (AMD EPYC).", "Together these used 17 vCPU-minutes."]}}